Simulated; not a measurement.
{"material": "amorphous SiO₂/largely crystalline HfO₂ with an oxide layer of 75% Gd and 25% In", "family": "dipole layers between amorphous silica and largely crystalline hafnia", "design": {"dopant": "Gd", "codopant": "In", "share": 25}, "added_cations_1e14_per_cm2": {"Gd": 5.44, "In": 1.81}, "method": "Learned potentials made this structure. NEP89 quenched the two films, and PET-MAD relaxed them, and then, with every mass set to 25 u, melted the middle of the stack at 5000 K, held it at 3200 K for 4.5 ps, cooled it to 1400 K in 9 ps and then to 100 K, and relaxed it. r²SCAN in VASP at 420 eV (PAW, Γ point, dipole correction) then relaxed it for up to 12 steps, towards 0.12 eV/Å. Atoms tagged 0 stayed where the potentials put them, and those tagged 2 moved as one body. A threshold shift is the vacuum step of a blank, which is the same stack with a layer of HfO₂, less this stack's. The learned potential is poor for open 4f shells, so it melted Y in place of Gd, and only the DFT relaxation tells the two apart. There Gd is trivalent, with its 4f electrons held in the core, so their levels are left out of the gap. Our DFT code has no PAW file of Eu, Gd or Yb with 4f in the core, so VASP calculated these cells. The undoped ones are our DFT code's.", "check_against_measurements": "This method missed its check: for six elements, differences between mean shifts were 0.32 V off, where 0.25 was allowed and predicting no change gives 0.44. That supports a large change's direction, and not its size. The other quantities are unchecked. Measured with Gd alone, in other stacks: about −0.35 V from a cap of unknown dose, though +0.11 V without the gate's silicon overlayer (Caraveo-Frescas et al., Applied Physics Letters, 2012). No measured shift was compared for In.", "limits": "There is no silicon channel, gate metal or fixed charge, and the layer was put at the interface by hand. The potentials have no explicit long-range electrostatics. PET-MAD's energies favour large dipoles more than r²SCAN's do, so it probably exaggerates differences between layers. The slab's free faces can set its gap. The melt's height is fixed by an assumed volume for each oxide, which the added thickness mostly repeats.", "note": "This is one small glass. Its step scatters from glass to glass by 0.6 to 1.2 V, depending on the layer, so only the mean of many is a prediction. A state's shares are of its weight inside VASP's PAW spheres, and another division would give other shares.", "zero_of_the_shifts": "The blank only adds HfO₂ to HfO₂, which should shift nothing, yet its vacuum step lies 0.26 ± 0.05 V from that of the stack with no layer, for an unknown cause. So the zero of these shifts is unsure by about that much, and those from the blank were mostly more negative than the measured ones.", "threshold_shift_of_all_cells_V": {"mean": -0.324, "standard_error": 0.075, "cells": 127, "mean_from_the_stack_with_no_layer": -0.064}, "r2SCAN": {"vacuum_step_hafnia_less_silica_eV": -1.75, "slab_gap_eV": 3.679, "highest_filled_state_shares": {"O": 0.96, "Si": 0.0, "Hf": 0.02, "Gd": 0.01, "In": 0.02}, "lowest_empty_state_shares": {"O": 0.16, "Si": 0.0, "Hf": 0.84, "Gd": 0.0, "In": 0.0}, "threshold_shift_V": 1.203, "largest_force_left_eV_per_angstrom": 0.073, "dopants": {"Gd": {"effective_coordination_number": 5.61, "oxygen_bond_angstrom": 2.32, "share_of_its_oxygens_on_Si": 0.5, "share_of_its_oxygens_on_Hf": 0.5}, "In": {"effective_coordination_number": 4.2, "oxygen_bond_angstrom": 2.096, "share_of_its_oxygens_on_Si": 0.67, "share_of_its_oxygens_on_Hf": 0.11}}, "Si_O_Si_bridges": 40, "oxygens_on_one_Si": 16, "O_O_bonds": 0}, "structure_from_the_learned_potentials": {"cell_angstrom": [10.5, 10.5, 29.0], "elements": "O O Si Si O O O O O Si O O O Si Si Si O O Si O Si O O Si O Si O Si O O O O O O O Si Si O Si O Si Si Si O O O Si Si O Si O O O O Si O O Si O O O O O O Si O O O O O Si O Hf O O O O Hf Hf Hf O O O O O Hf O Hf O Hf O O O O Hf Hf O O Hf O O O Hf Hf Hf O O O O Hf O O Hf O O Hf Hf O O O O O O O O Hf O Hf O O O O Hf O O O Hf Hf O Hf O O Hf O Gd O O O Gd O O O Gd O In O O Gd O O Gd O Gd In", "tags": "01011100010100111110101100111011011000000010000101000001101110110101001122121222111121212111222212121112122211222112112212211112111212212221121211111111111111111111", "positions_angstrom": [[4.548, 9.423, 6.168], [9.838, 3.445, 9.26], [1.286, 8.733, 8.777], [0.548, 2.426, 9.696], [2.543, 3.592, 12.891], [3.824, 1.353, 10.638], [8.358, 1.677, 8.338], [8.595, 7.397, 7.632], [8.01, 4.345, 7.443], [4.392, 5.488, 9.979], [7.079, 8.586, 5.678], [0.206, 1.256, 10.787], [4.397, 6.359, 8.555], [4.321, 5.8, 7.058], [5.424, 7.852, 11.674], [3.995, 0.098, 11.688], [9.009, 9.0, 9.741], [7.516, 5.623, 18.565], [8.279, 4.998, 14.198], [0.946, 1.65, 8.32], [9.335, 7.551, 9.116], [2.76, 8.645, 8.089], [6.062, 1.5, 9.616], [2.927, 4.056, 14.422], [8.089, 6.135, 5.452], [7.242, 4.876, 6.099], [7.771, 5.609, 12.706], [4.585, 2.283, 9.573], [4.574, 9.124, 11.059], [6.336, 0.711, 5.196], [5.343, 6.433, 10.886], [3.041, 5.428, 10.848], [6.229, 2.314, 7.236], [5.086, 7.667, 13.242], [2.694, 5.677, 14.424], [0.662, 1.818, 6.709], [0.393, 9.435, 6.102], [3.767, 2.085, 8.17], [6.037, 2.273, 5.638], [2.039, 2.406, 6.134], [8.977, 3.139, 7.907], [6.831, 1.205, 8.236], [1.01, 10.433, 11.454], [0.237, 0.528, 5.803], [6.647, 10.227, 7.615], [4.456, 2.57, 5.497], [3.451, 2.866, 6.753], [8.281, 6.855, 11.79], [1.895, 8.942, 5.66], [1.968, 4.428, 11.569], [9.952, 2.892, 6.624], [6.951, 3.549, 5.126], [3.434, 4.455, 7.035], [9.718, 8.455, 5.509], [8.378, 7.651, 6.044], [4.832, 3.895, 9.802], [1.675, 3.339, 10.388], [3.227, 8.516, 6.516], [10.353, 10.009, 12.481], [0.745, 5.342, 12.018], [2.438, 0.019, 12.21], [3.613, 6.975, 6.188], [1.942, 8.188, 19.26], [2.284, 3.3, 15.735], [6.135, 9.835, 6.118], [8.738, 6.495, 10.26], [0.512, 7.299, 8.954], [9.349, 7.674, 12.693], [0.296, 9.447, 7.715], [5.799, 5.492, 6.492], [2.469, 9.025, 15.443], [1.384, 9.492, 10.18], [1.447, 0.254, 22.344], [5.282, 9.008, 21.865], [9.569, 7.42, 19.744], [0.078, 0.258, 23.817], [1.997, 6.265, 17.303], [9.284, 2.003, 23.444], [1.446, 7.254, 22.343], [9.284, 9.002, 23.447], [3.24, 10.443, 15.219], [7.085, 8.358, 15.435], [5.571, 1.886, 18.477], [9.419, 7.488, 16.602], [5.327, 7.257, 23.823], [0.401, 7.462, 18.052], [8.139, 0.253, 23.872], [5.58, 5.553, 19.426], [2.559, 2.004, 22.06], [9.063, 5.415, 19.832], [1.529, 3.552, 20.157], [1.847, 9.056, 16.978], [0.079, 7.256, 23.817], [8.138, 3.754, 23.871], [4.031, 9.002, 23.448], [6.695, 7.254, 22.349], [5.289, 6.386, 17.263], [0.031, 5.51, 21.86], [2.499, 10.133, 18.867], [7.807, 2.004, 22.061], [0.395, 2.183, 17.842], [5.944, 1.028, 15.57], [7.487, 7.092, 16.865], [1.446, 3.754, 22.343], [5.435, 9.022, 19.703], [8.138, 7.253, 23.874], [5.327, 0.256, 23.822], [7.807, 5.505, 22.06], [4.004, 4.241, 18.974], [7.402, 2.035, 19.342], [7.809, 9.003, 22.061], [5.327, 3.756, 23.823], [4.031, 5.503, 23.449], [1.242, 8.398, 14.539], [1.258, 0.439, 20.22], [4.032, 2.002, 23.45], [9.616, 0.77, 17.356], [6.705, 7.356, 20.344], [0.032, 9.008, 21.86], [5.281, 5.508, 21.866], [6.382, 3.713, 20.234], [0.078, 3.755, 23.815], [2.886, 3.755, 23.871], [9.463, 0.438, 15.46], [4.356, 7.175, 19.564], [0.172, 2.146, 19.852], [10.497, 5.395, 18.528], [6.696, 0.253, 22.35], [6.807, 0.076, 20.233], [9.003, 3.381, 19.894], [3.774, 7.98, 15.614], [2.886, 0.253, 23.872], [3.546, 7.451, 17.695], [0.031, 2.009, 21.858], [2.56, 9.004, 22.057], [9.071, 0.755, 19.575], [9.283, 5.504, 23.445], [6.695, 3.754, 22.349], [5.28, 2.009, 21.865], [4.197, 2.27, 19.735], [3.995, 0.137, 20.132], [2.886, 7.254, 23.87], [8.586, 9.19, 19.718], [2.559, 5.504, 22.059], [4.101, 1.83, 16.188], [7.083, 8.081, 11.608], [9.741, 5.525, 14.612], [8.014, 1.89, 17.469], [9.263, 8.934, 14.537], [4.52, 3.881, 14.78], [2.966, 1.66, 18.206], [7.702, 10.299, 13.534], [1.829, 4.118, 17.873], [7.208, 8.755, 18.339], [0.814, 6.452, 13.71], [5.015, 0.413, 12.848], [7.205, 5.636, 15.322], [5.499, 9.655, 14.513], [4.301, 9.321, 18.037], [10.004, 9.453, 18.232], [4.978, 6.117, 14.851], [8.141, 3.401, 14.12], [8.45, 10.046, 11.47], [7.727, 1.567, 14.754]]}, "structure_after_r2SCAN": {"cell_angstrom": [10.5, 10.5, 29.0], "elements": "O O Si Si O O O O O Si O O O Si Si Si O O Si O Si O O Si O Si O Si O O O O O O O Si Si O Si O Si Si Si O O O Si Si O Si O O O O Si O O Si O O O O O O Si O O O O O Si O Hf O O O O Hf Hf Hf O O O O O Hf O Hf O Hf O O O O Hf Hf O O Hf O O O Hf Hf Hf O O O O Hf O O Hf O O Hf Hf O O O O O O O O Hf O Hf O O O O Hf O O O Hf Hf O Hf O O Hf O Gd O O O Gd O O O Gd O In O O Gd O O Gd O Gd In", "tags": "01011100010100111110101100111011011000000010000101000001101110110101001122121222111121212111222212121112122211222112112212211112111212212221121211111111111111111111", "positions_angstrom": [[4.548, 9.423, 6.168], [9.835, 3.455, 9.255], [1.286, 8.733, 8.777], [0.596, 2.492, 9.666], [2.579, 3.74, 12.787], [3.754, 1.408, 10.574], [8.358, 1.677, 8.338], [8.595, 7.397, 7.632], [8.01, 4.345, 7.443], [4.449, 5.536, 9.978], [7.079, 8.586, 5.678], [0.292, 1.342, 10.78], [4.397, 6.359, 8.555], [4.321, 5.8, 7.058], [5.465, 7.964, 11.544], [4.011, 0.118, 11.548], [9.031, 9.034, 9.714], [7.562, 6.016, 18.461], [8.364, 5.207, 14.192], [0.946, 1.65, 8.32], [9.338, 7.568, 9.105], [2.76, 8.645, 8.089], [6.056, 1.513, 9.614], [2.986, 4.319, 14.264], [8.089, 6.135, 5.452], [7.242, 4.876, 6.099], [7.728, 5.85, 12.761], [4.584, 2.326, 9.561], [4.582, 9.177, 10.854], [6.336, 0.711, 5.196], [5.436, 6.493, 10.836], [3.084, 5.545, 10.813], [6.229, 2.314, 7.236], [5.055, 7.866, 13.093], [2.758, 5.933, 14.225], [0.662, 1.818, 6.709], [0.393, 9.435, 6.102], [3.767, 2.085, 8.17], [6.037, 2.273, 5.638], [2.039, 2.406, 6.134], [8.977, 3.139, 7.907], [6.831, 1.205, 8.236], [1.039, 10.484, 11.424], [0.237, 0.528, 5.803], [6.647, 10.227, 7.615], [4.456, 2.57, 5.497], [3.451, 2.866, 6.753], [8.3, 6.996, 11.747], [1.895, 8.942, 5.66], [1.978, 4.546, 11.47], [9.952, 2.892, 6.624], [6.951, 3.549, 5.126], [3.434, 4.455, 7.035], [9.718, 8.455, 5.509], [8.378, 7.651, 6.044], [4.856, 3.928, 9.81], [1.723, 3.452, 10.283], [3.227, 8.516, 6.516], [10.326, 10.125, 12.406], [0.733, 5.437, 11.89], [2.485, -0.006, 12.159], [3.613, 6.975, 6.188], [2.008, 8.585, 19.068], [2.335, 3.601, 15.581], [6.135, 9.835, 6.118], [8.708, 6.531, 10.234], [0.512, 7.299, 8.954], [9.463, 7.762, 12.567], [0.296, 9.447, 7.715], [5.799, 5.492, 6.492], [2.51, 9.318, 15.253], [1.37, 9.517, 10.163], [1.484, 0.694, 22.08], [5.318, 9.448, 21.6], [9.619, 7.806, 19.544], [0.115, 0.698, 23.552], [2.052, 6.672, 17.131], [9.321, 2.444, 23.18], [1.483, 7.694, 22.078], [9.321, 9.442, 23.182], [3.294, 10.731, 15.026], [7.062, 8.419, 15.204], [5.611, 2.293, 18.215], [9.459, 7.845, 16.452], [5.364, 7.697, 23.558], [0.457, 7.853, 17.866], [8.175, 0.694, 23.608], [5.595, 5.937, 19.204], [2.595, 2.444, 21.796], [9.166, 5.804, 19.642], [1.487, 3.992, 19.938], [1.874, 9.418, 16.786], [0.116, 7.697, 23.553], [8.175, 4.194, 23.607], [4.068, 9.442, 23.183], [6.732, 7.694, 22.084], [5.322, 6.694, 17.148], [0.068, 5.95, 21.595], [2.542, 10.541, 18.656], [7.843, 2.444, 21.796], [0.434, 2.515, 17.612], [6.022, 1.273, 15.399], [7.568, 7.357, 16.737], [1.483, 4.194, 22.079], [5.485, 9.463, 19.456], [8.175, 7.693, 23.609], [5.364, 0.696, 23.557], [7.844, 5.945, 21.795], [4.031, 4.633, 18.816], [7.455, 2.433, 19.06], [7.846, 9.443, 21.796], [5.364, 4.196, 23.559], [4.067, 5.943, 23.185], [1.31, 8.635, 14.367], [1.305, 0.864, 19.99], [4.068, 2.443, 23.185], [9.677, 1.089, 17.156], [6.814, 7.89, 20.104], [0.069, 9.448, 21.596], [5.317, 5.949, 21.601], [6.4, 4.09, 19.987], [0.115, 4.195, 23.551], [2.923, 4.195, 23.607], [9.548, 0.684, 15.287], [4.45, 7.607, 19.384], [0.187, 2.54, 19.604], [10.525, 5.8, 18.288], [6.733, 0.693, 22.085], [6.836, 0.507, 19.98], [9.026, 3.775, 19.629], [3.818, 8.276, 15.474], [2.923, 0.694, 23.607], [3.592, 7.832, 17.534], [0.068, 2.449, 21.594], [2.597, 9.444, 21.792], [9.102, 1.143, 19.336], [9.32, 5.944, 23.181], [6.732, 4.194, 22.084], [5.317, 2.449, 21.601], [4.276, 2.665, 19.521], [4.041, 0.542, 19.906], [2.922, 7.694, 23.606], [8.596, 9.544, 19.5], [2.596, 5.944, 21.794], [4.187, 2.132, 16.025], [7.12, 8.231, 11.542], [9.823, 5.778, 14.552], [8.081, 2.233, 17.211], [9.346, 9.138, 14.375], [4.584, 4.136, 14.626], [2.994, 2.068, 18.051], [7.748, 10.491, 13.411], [1.874, 4.494, 17.65], [7.272, 9.16, 18.065], [0.847, 6.676, 13.504], [5.127, 0.472, 12.602], [7.318, 5.76, 15.375], [5.545, 9.87, 14.397], [4.326, 9.721, 17.812], [10.069, 9.81, 18.067], [5.108, 6.375, 14.721], [8.295, 3.614, 14.014], [8.419, 10.296, 11.303], [7.814, 1.791, 14.611]]}, "run_times": ["melt and quench of 2 cells with the learned potential PET-MAD, 64 runs (164 atoms): 2,525 to 8,018 s each on 4 vCPUs (AMD EPYC, Intel Xeon).", "r²SCAN relaxation in VASP, 128 runs (164 atoms): 1,011 to 12,956 s each on 16 vCPUs (AMD EPYC, Intel Xeon).", "HSE06 single point in VASP, 4 runs (164 atoms): 1,352 to 2,880 s each on 16 vCPUs (AMD EPYC)."]}